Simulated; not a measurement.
{"defect": "interstitial O", "place": "0.4 Å into the amorphous SiO₂ from interface 2, Si(110) under nitrided SiO₂", "stack": "nitrided SiO₂ on Si(110)", "series": ["interstitial O beside site 174 in a stack of nitrided SiO₂ on Si(110), and in stacks of the same bonding, by the channel's share of Ge"], "model": "The clean cell has 235 atoms and is 10.9 × 11.5 Å in the plane. It repeats 19 Å of Si and 13 Å of amorphous SiO₂, with no vacuum. In the plane the Si has r²SCAN's lattice constant (a = 5.444 Å). The film is one small, fully bonded network of about 2.3 g/cm³, which stands in for the glass. It has five N atoms near interface 1 and three near interface 2, but its band edges and permittivity are taken as the pure oxide's. The channel's atoms with one, two and three bonds to O or N number 11, 0 and 0 at interface 1, and 10, 0 and 1 at interface 2. The cell is one of 48 networks that were annealed by switching bonds under a model of springs, with four H atoms on chosen sorts of site. The learned potential PET-MAD relaxed the lowest, and r²SCAN chose among eight for a low energy, a clean gap, a small field in the channel and a usual density. The cell was aged until 47 anneals and pushes with PET-MAD proposed nothing that r²SCAN put 0.01 eV lower. r²SCAN then relaxed its atoms and its period. A real interface has many local structures, and this is only one.", "method": "Plane-wave PAW DFT in our DFT code, with waves that fade out about a cutoff of 510 eV and end at 561, the one k-point (¼, ¼, ¼) and 0.01 eV of Gaussian smearing. The meta-GGA r²SCAN and the screened hybrid HSE06 each relaxed all the atoms, at a fixed lattice. The learned potential PET-MAD, which knows no charge, relaxed 74 starts near this site and proposed 30 forms. Rough neutral single points, and then the relaxed states' orbitals, suggested which charges could be stable with the Fermi level between about -1.6 and 2.7 eV on HSE06's scale below. No charge past ±4 was tried, nor past ±2 in a cell that differs from the clean one only by an O atom or an added H. r²SCAN relaxed the likeliest forms, and some that were built by rule, with the charge +2, +1, 0, −1 or −2. In each charge that it held, it also relaxed any new form among the lowest two that another learned potential found from those forms and 32 or more distortions. That search had two rounds, whose starts and forms are counted together, repeats included. The second had more and other distortions, and handed up to twice as many forms to r²SCAN. HSE06 relaxed the lowest of them and further starts, with the charge +1 or 0. Each charge's lowest state was then solved again, in every functional, with a free spin and a search for lower electronic states. A charge counts only if it stays at the defect. Its periodic images are removed by this study's own solution of Komsa and Pasquarello's model, with a Gaussian charge and a fitted dipole between layers of calculated permittivity, lined up at the far atoms. As a check, HSE06 relaxed each state again in a cell of twice the area, without that search. A layer's band edges are calculated apart, in the same functional on a k-mesh, and lined up by the potential at its inner atoms. They are the bulk material's, and lack a thin layer's confinement, though a monolayer's are those of the lone sheet. A crystal's have r²SCAN's shift from spin–orbit coupling, which nothing else has, and a glass's lie in the tails of its bands. No energy has vibrations or temperature.", "known_errors": "Against 10 measured levels of dangling bonds at Si and SiC under SiO₂, HSE06 was 0.58 eV off on average (28% of the gap). That failed our check, as it did no better between like cases than predicting no change. On Si its +1/0 levels were on average 0.31 eV too low (28%), and its 0/−1 levels 0.13 eV too high (12%). On SiC those of a C adatom over a second-layer C, which may not be the measured centre, were 2.01 eV too high (62%). Against 46 measured levels of main-group defects in bulk crystals, placed in the middle of such stacks' channels, HSE06 gave a value for 43, and was 0.13 eV off on average (7% of the gap). That missed our marks, but beat predicting no change between like cases. Against 24 measured levels of transition metals placed likewise, HSE06 was 0.18 eV off on average (13% of the gap). That passed our check. Against 9 measured levels in insulators, which are less surely assigned, HSE06 gave a value for 7, and was 0.54 eV off on average (8% of the insulator's calculated gap), mostly too low. That missed our marks, but beat predicting no change between like cases. Against 36 measured valence offsets at insulators, HSE06 was 0.73 eV off on average (36% of their size), mostly too low. That missed our marks, but beat predicting no change between like cases. HSE06's isotropic hyperfine couplings were a median of 22% from 9 measured ones. That missed our marks, but beat predicting no change between like cases. A 4×4 k-mesh moved r²SCAN's formation energies of seven defects by up to 0.03 eV (about 1%) in a stack on Si that is 12 Å wide, and a Si vacancy's by 0.18 eV (about 5%) in one of 11 Å. The search for forms had one round unless the method says two, and it can miss a lower one, above all in a glass. After one round, a harder search put some charge over 0.1 eV lower in r²SCAN in 18 of 70 random defects, by 0.55 eV on average (19% of those formation energies) and up to 1.3. After two, a third round did so in 8 of 50 others, by 0.47 eV on average (23% of those formation energies) and up to 1.0. A state with fewer than two unpaired electrons had our DFT code's light search for lower electronic states, and its standard one lowered none of 180 such states. In 139 defects, VASP's r²SCAN levels on the same structures differed by 0.02 eV on average (0.8% of the first layer's HSE06 gap).", "notes": ["In HSE06's charge 0 the added atom has displaced one of the stack's own, which leaves O200 as the interstitial. ", "None of the other charges that were tried gave HSE06 a deep level in that range. This cell can't show a shallow level.", "The defect may have further levels in its own layer's wider gap, since a charge whose orbital lies in the bands of Si can't be kept on it here."], "conventions": "Edges, levels and orbitals count from each functional's own valence edge of Si, where that layer comes nearest to the defect. A formation energy has the Fermi level there, and exchanges atoms with O₂ molecules. Atoms keep their numbers in the clean stack. The near atoms' places count from the defect's centre, with z across the layers. Each is at its periodic image nearest that, so a bond may cross the cell's edge. An IAO charge is an atom's charge in our DFT code's intrinsic atomic orbitals.", "band_edges_eV": {"HSE06": {"Si": {"valence": 0.0, "conduction": 1.13}, "amorphous SiO₂": {"valence": -3.58, "conduction": 3.89}}, "HISS": {"Si": {"valence": 0.0, "conduction": 1.41}, "amorphous SiO₂": {"valence": -4.07, "conduction": 4.47}}, "TASK": {"Si": {"valence": 0.0, "conduction": 1.0}, "amorphous SiO₂": {"valence": -3.38, "conduction": 5.11}}, "r²SCAN": {"Si": {"valence": 0.0, "conduction": 0.76}, "amorphous SiO₂": {"valence": -3.01, "conduction": 3.35}}, "G₀W₀ from HSE06, in the bulk crystal, on HSE06's scale, with no like correction to the defect's levels": {"known_error": "G₀W₀'s edges aren't shown to be better than the hybrids'. It has no vertex terms or vibrations, its gap of Si is 1.41 eV, or 26% over the 1.12 measured at room temperature, and a start from r²SCAN made seven crystals' gaps 6 to 15% narrower.", "Si": {"valence": -0.55, "conduction": 0.86}}}, "lowest held charges as the Fermi level rises through the gap of Si": {"HSE06": ["0"], "HISS": ["0"], "TASK": ["0"], "r²SCAN": ["0"]}, "charge_states": [{"charge": "0", "formation_energy_eV": {"HSE06": -3.83, "HISS": -4.21, "r²SCAN": -3.96}, "in_HSE06": {"net_spin_moment_mu_B": 0, "atoms": [{"atom": "O236", "bonds_angstrom": {"Si145": 1.613, "Si148": 1.628}, "bond_angles_degrees": [139.3], "iao_charge": -0.92}, {"atom": "Si5", "bonds_angstrom": {"O200": 1.635, "Si2": 2.313, "Si6": 2.322, "Si16": 2.358}, "bond_angles_degrees": [87.5, 100.2, 108.9, 113.0, 120.3, 125.6], "iao_charge": 0.5, "iao_charge_in_the_clean_stack": -0.19}, {"atom": "Si140", "bonds_angstrom": {"O200": 1.594, "O175": 1.604, "O188": 1.605, "O214": 1.61}, "bond_angles_degrees": [99.4, 103.4, 105.6, 106.8, 119.0, 123.7], "iao_charge": 1.84, "iao_charge_in_the_clean_stack": 1.49}, {"atom": "Si145", "bonds_angstrom": {"O175": 1.603, "O178": 1.605, "O236": 1.613, "O219": 1.615}, "bond_angles_degrees": [104.9, 105.5, 106.7, 107.6, 111.8, 120.3], "iao_charge": 1.84, "iao_charge_in_the_clean_stack": 1.84}, {"atom": "O200", "bonds_angstrom": {"Si140": 1.594, "Si5": 1.635}, "bond_angles_degrees": [164.0], "iao_charge": -0.92, "iao_charge_in_the_clean_stack": -0.92}, {"atom": "Si148", "bonds_angstrom": {"O191": 1.604, "O221": 1.62, "O201": 1.62, "O236": 1.628}, "bond_angles_degrees": [102.8, 107.8, 108.1, 111.5, 111.8, 114.9], "iao_charge": 1.85, "iao_charge_in_the_clean_stack": 1.85}, {"atom": "O175", "bonds_angstrom": {"Si145": 1.603, "Si140": 1.604}, "bond_angles_degrees": [141.5], "iao_charge": -0.93, "iao_charge_in_the_clean_stack": -0.92}], "new_bonds_angstrom": {"Si5–O200": 1.64, "Si140–O175": 1.6, "Si145–O236": 1.61, "Si148–O236": 1.63}, "broken_bonds_angstrom": {"Si5–Si140": 3.2, "Si145–O200": 4.03, "Si148–O175": 3.81}, "largest_move_of_a_host_atom_angstrom": {"within 5 Å": 2.33, "beyond": 1.07}, "included_correction_for_periodic_images_eV": 0.0, "near_atoms_angstrom": {"O236": [0.0, 0.0, 0.0], "Si145": [-0.8, -1.01, 0.98], "Si148": [1.46, 0.71, -0.12], "O201": [1.91, 0.36, -1.63], "O175": [-1.65, -0.05, 1.94], "O178": [0.31, -1.84, 1.79], "O191": [1.39, 2.27, 0.23], "O221": [2.53, 0.02, 0.89], "O219": [-1.81, -2.11, 0.36], "Si137": [1.39, -0.98, -2.4], "O197": [1.44, -2.25, -1.39], "O174": [-0.09, -0.67, -2.95], "Si140": [-1.97, 1.5, 2.21], "O188": [-0.83, 2.59, 1.92], "O190": [-3.82, -0.76, -0.36], "O214": [-3.2, 1.89, 1.25], "Si149": [3.72, -1.06, 0.83], "O200": [-2.03, 1.59, 3.8], "Si5": [-2.25, 1.26, 5.39], "Si6": [-3.38, -0.76, 5.24], "Si16": [-0.57, 1.26, 7.04], "Si2": [-3.43, 3.25, 5.53]}}, "change of HSE06's formation energy in a cell of twice the area, eV": 0.12, "higher_forms_without_the_electronic_search": {"r²SCAN": [{"eV_higher": 5.56, "net_spin_moment_mu_B": 0, "new_bonds_angstrom": {"Si145–O236": 1.66, "O175–O236": 1.47}, "broken_bonds_angstrom": {"Si145–O175": 2.41}}, {"eV_higher": 5.61, "net_spin_moment_mu_B": 0, "new_bonds_angstrom": {"Si145–O236": 1.65, "O219–O236": 1.48}, "broken_bonds_angstrom": {"Si145–O219": 2.35}}, {"eV_higher": 5.69, "net_spin_moment_mu_B": 0, "new_bonds_angstrom": {"Si137–O236": 1.65, "O174–O236": 1.49}, "broken_bonds_angstrom": {"Si137–O174": 2.3}}]}}], "to_add_to_HSE06's_formation_energies_eV": {"with O from amorphous SiO₂ that is in equilibrium with the element Si": 4.29}, "charges_tried_and_not_held": {"HSE06": {"+1": "a hole lay in the stack's own filled states, wholly or in part"}, "r²SCAN": {"+2": "a hole lay in the stack's own filled states, wholly or in part", "+1": "a hole lay in the stack's own filled states, wholly or in part"}}, "agreement_of_the_functionals": {"formation_energies_of_one_sign": "1 of 1"}, "run_times": ["r²SCAN relaxation in our DFT code (235 atoms): 43 s on 16 vCPUs (AMD EPYC).", "search of the defect's forms with the learned potential PET-MAD, 2 runs (236 atoms): 259 to 420 s each on 16 vCPUs (AMD EPYC, Intel Xeon).", "r²SCAN single point with a search for lower states in our DFT code (235 atoms): 89 s on 16 vCPUs (AMD EPYC).", "r²SCAN rough single points on the proposed forms in our DFT code, 8 runs (236 atoms): 87 to 127 s each on 16 vCPUs (AMD EPYC 9755, Intel Xeon 6975P-C).", "r²SCAN relaxation in our DFT code, 30 runs (235 to 236 atoms): 10 to 31 s each on one H100.", "relaxations with a learned potential, and not DFT, 4 runs (236 atoms): 7 to 14 s each on one shared H100.", "r²SCAN single point with a search for lower states in our DFT code (236 atoms): 11 s on one H100.", "HSE06 relaxation in our DFT code (235 atoms): 224 s on 16 vCPUs (AMD EPYC).", "HSE06 single point with a search for lower states in our DFT code (235 atoms): 28 s on one H200.", "HSE06 relaxation in our DFT code, 3 runs (236 to 471 atoms): 14 to 35 s each on one H100.", "HSE06 single point with a search for lower states in our DFT code (236 atoms): 30 s on one H100.", "HISS single point with a search for lower states in our DFT code, 2 runs (235 to 236 atoms): 44 to 48 s each on one H100.", "TASK single point with a search for lower states in our DFT code (236 atoms): 11 s on one H100.", "TASK single point with a search for lower states in our DFT code (235 atoms): 95 s on 16 vCPUs (AMD EPYC).", "HSE06 relaxation in our DFT code (470 atoms): 34 s on one H200."]}